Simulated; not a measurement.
{"formula": "Ti3Rh2IrGa3", "space_group": "P-62m", "property": "optical response and colour of a metal", "method": {"name": "r²SCAN", "program": "dft", "known_error": "In our tests on 21 metals, its reflectance near 633 nm missed the measured one by 4 percentage points in the median, but by 19 to 28 in copper, TiN and AuAl₂, and in an earlier test by 38 in VN."}, "notes": ["The spectrum is that of independent particles, without local fields or spin–orbit coupling. The free electrons' damping isn't calculated, but taken as 0.1 eV. The transitions between bands are smeared by 0.1 eV, and their lifetimes, which would smooth peaks and dips, are left out.", "A reflectance is a flat surface's at normal incidence, and the colour is that of its mirror reflection in daylight. They and ε are means over polarisations. The film is free-standing and has that mean ε, and the sunlight is AM1.5G. The sphere is far smaller than the wavelength, and a value for a range is a mean over photon energy.", "The lowest plasmon is taken as the first energy at which ε₁ rises through zero with an ε₂ under 2, or under 5 if that zero is sharp. The strongest peak of energy loss can lie far higher. Over 8 eV ε₁ often grazes zero, so the plasmon can be many eV wide, and another zero could have counted. Its energy hasn't been tested against measurement."], "values": {"unscreened_plasma_energy_of_free_electrons_eV": 1.72, "polarisation_of_plasmon_and_onset": "none, as they are those of the mean ε", "lowest_plasmon_eV": 14.73, "interband_onset_eV": null, "reflectance_percent": {"450 nm": 53, "550 nm": 58, "633 nm": 54, "650 nm": 54}, "permittivity_at_633_nm": {"ε1": 16, "ε2": 29}, "interband_ε2": {"0.5 eV": 16, "0.75 eV": 31, "1 eV": 33, "1.25 eV": 26, "1.5 eV": 21, "2 eV": 29, "3 eV": 20, "5 eV": 12}, "colour_CIELAB": {"L*": 81, "a*": -4, "b*": 3, "C*": 5}, "sunlight_absorbed_by_an_opaque_piece_percent": 45, "daylight_through_a_10_nm_film_percent": 13, "width_of_hyperbolic_range_eV": 0.0, "absorption_of_a_small_sphere_in_water_um2_per_um3": {"400 to 700 nm": 9.8, "700 to 1350 nm": 3.0}, "mean_interband_ε2_from_800_to_2500_nm": 27}, "structure": {"cell": {"a": 7.209, "c": 2.978}, "sites": [["Ti", "3f", 0.3777, 0, 0], ["Rh", "2d", "1/3", "2/3", 0.5], ["Ir", "1a", 0, 0, 0], ["Ga", "3g", 0.7084, 0, 0.5]], "relaxed_in": "r²SCAN", "starting_structure": "a calculated one from the Open Quantum Materials Database"}, "ground_state": {"method": "r²SCAN", "program": "dft", "energy_above_hull_meV_per_atom": 44, "magnetic_order": "none"}, "notes_on_the_results": {"notes": ["The mean ε₁ first rises through zero at 0.23 eV, but with an ε₂ of 38 that is too damped to count as a plasmon. The lowest zero that is sharp, or has little loss, is the plasmon at 14.73 eV.", "Up to 8 eV, the mean ε₂ of the transitions between bands has local peaks of 33 at 1.0 eV, 33 at 2.2 eV and 18 at 4.3 eV. It is already over 1 at 0.3 eV, the lowest energy that is looked at, so no onset is given. A clear window, in which it stays under 1 just above the plasmon, is looked for only where the plasmon lies under 5 eV.", "At 633 nm, depending on the polarisation, it reflects 57% across c and 48% along c, a contrast of 9 points.", "The absorption of a small sphere of it in water has no strong, clear peak between 0.5 and 5 eV, but rises to 44 μm² per μm³ by 5 eV. The sphere's plasmon needs ε₁ near −3.5 and a small ε₂.", "From 3.34 eV to 3.82 eV, ε₁ is negative for one polarisation and positive for another, and that is the widest of several such stretches. But to count as hyperbolic it has to be larger in size than ε₂ in both, and no such range is 0.05 eV wide. Within that stretch it comes nearest at 3.52 eV, where ε is 3.2 + 13i across c and −3.7 + 16i along c."]}, "run_times": {"this_property": ["r²SCAN single point with independent-particle optics (9 atoms, 540 k-points, 136 bands, k·p interpolation between the k-points): 3.3 min on 4 vCPUs (Intel Xeon)."]}}